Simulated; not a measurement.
{"step": "Ta(CH3)3Cl2* → Ta(CH3)3Cl* + Cl*", "covered_by": "Ta*, 27 in the cell, or 17.7 a nm²", "face": "TaSi₂(10-12)", "about": "Part of a network of reactions for the thermal atomic layer deposition of TaSi2 on itself. The slab was cut from the crystal at rev-vdW-DF2's lattice (a = 4.800, c = 6.586 Å), and is 7.6 Å thick, with its lowest 52% of atoms held and Si outermost. In rev-vdW-DF2 it had the lowest surface energy of 24 endings of 6 low-index faces that aren't polar, each in its smallest cell, at chemical potentials midway between those of the film's equilibria with its two neighbouring solids. In rev-vdW-DF2's tests of this slab with Cl, CO and an adatom, a finer k-mesh than the energies' moved an energy of adsorption by up to 0.009 eV (0.6%), a wider cell (where the site was the same) by 0.01 eV (0.7%), and more held layers by 0.06 eV (3.8%), where the percentages are of those energies' mean size.", "method": "Plane-wave PAW DFT in our DFT code. rev-vdW-DF2 made the structures and vibrations, from starts that learned potentials proposed, and r²SCAN+rVV10, optB88-vdW and RPBE are single points on those structures. optB88-vdW is close kin to rev-vdW-DF2, so their agreement shows little. RPBE has no dispersion, so it binds large fragments too weakly, to the slab and to each other. A star marks what is adsorbed. Energies are electronic, with no zero-point energy unless they say so. PET-MAD ran with D3 dispersion. The slab is Ta27Si60, with its lowest 45 atoms held, in a cell of 1.53 nm² by 27.5 Å, with a dipole correction. Its k-mesh is 2×2 shifted for structures and 3×3 shifted for energies, which are extrapolated from a Gaussian smearing of 0.2 eV. Each energy had a search for lower electronic states. rev-vdW-DF2's also tested for a magnet, and the other methods have spin only where it found one. In a bond or a structure the slab's atoms are marked (s) and the layer's (l), and z is from the slab's highest atom under the layer alone. Atoms count as bonded within 1.22 times the sum of their covalent radii plus 0.1 Å, and hollows of different stacking aren't told apart. Wavenumbers are with the slab held still, so by the reduced mass the stretch of a bond to one of its atoms is too low, by up to about half where that atom is much the lighter. The layer is held still too, so the stretch of a heavy atom's bond to one of its light atoms can be several times too low. The layer serves as the surface. Its atoms stay near their places in the lowest arrangement found in which all touch the slab, and none of the slab's moves by over about 1.8 Å. Each energy is taken against that layer alone. Whatever the equation names is added to the whole layer. Whether such a layer would form, or last at a process's temperature, isn't tested here. Each reactant and product is at its lowest found, in a cell of its own with the whole layer.", "the_layer_alone_in_rev-vdW-DF2": {"copies_by_their_bonds": {"Ta to 1 Si": 9, "Ta to 3 Si and 1 Ta": 4, "Ta to 3 Si and 2 Ta": 3, "Ta to 2 Si and 1 Ta": 3, "Ta to 4 Si and 3 Ta": 3, "Ta to 5 Si and 2 Ta": 3, "Ta to 2 Si": 2}, "contacts_of_bonding_length_between_copies": {"Ta–Ta": 88}, "it_rebuilds_the_face": "It moves atoms of the slab by up to about 1.7 Å."}, "search": "The learned potential PET-MAD began 18 scans and 40 guesses with the bonds half made, and refined the lowest. Another search began from a low pose of Ta(CH3)3Cl2* that DFT had relaxed, and DFT also tried pulling that apart. DFT tried only the lowest few paths, and a lower one may exist. Moves between sites are taken to be faster than the step.", "known_errors": ["Against 15 barriers of small molecules on Ru, Rh, Ir and NiAl, derived from measurements (three are those of functionals that match molecular beams, one of them RPBE), the mean absolute error was 0.41 eV (46% of the mean size) in rev-vdW-DF2, 0.50 (55%) in r²SCAN+rVV10, 0.35 (39%) in optB88-vdW and 0.16 (18%) in RPBE. On average rev-vdW-DF2 put the 7 from the gas 0.56 eV (77%) too low, the 5 splittings on the surface 0.29 eV (31%) too low and the 3 recombinations 0.28 eV (22%) too high. In rev-vdW-DF2, 29 differences between them of over 0.2 eV (0.87 on average) were 58% off, and 86% had the right sign. So rev-vdW-DF2 missed our pass mark (0.2 eV and 25%, with differences under 50% off and 85% right in sign). RPBE met it. Trends between faces are barely tested. No measured case had a halogen, a precursor or a large ligand, or was on Mo or a silicide.", "In all 26 whole reactions that were checked against tabulated enthalpies (of metal halides, carbonyls and RuO₄), all four methods put the way from the gaseous precursor to the film too far uphill, by a mean 1.6 to 1.9 eV a molecule (47% to 57% of the mean size). Their spread doesn't show this error, and how it's shared among the steps is unknown.", "That check is of clean faces. Among spectators only two values were checked, water's binding among O on Ru and CO's barrier to burning among O on Rh (with 0.44 of a layer, against the measured 0.5), and the mean absolute error was 0.18 eV (20% of the mean size) in rev-vdW-DF2, 0.33 (37%) in r²SCAN+rVV10, 0.18 (21%) in optB88-vdW and 0.27 (30%) in RPBE. These are too few for a pass.", "A lower arrangement may exist. A fragment that is no step's reactant has seldom had such a start.", "Of 161 random states and tops on covered faces, a search twice as long from another seed found one lower by over 0.1 eV for 29 (18%), by 1.12 eV at most, and only a higher one for 25. It found one for 1 of the 2 that had none.", "In 14 random cases with no spin in the narrower cells, VASP's r²SCAN+rVV10 gave the saddles' heights over their two ends within 0.008 eV of this program's on average (1.0% of their mean size), and 0.04 eV at worst."], "outcome": "The top is a saddle that was converged on DFT's forces, with a negative curvature along its mode. DFT relaxations from its two sides gave the structures before and after it. Those could stop at 0.05 eV/Å, so either may be a shelf and no true minimum.", "top_above_the_reactants_eV": {"covered": {"rev-vdW-DF2": 0.28, "r²SCAN+rVV10": 0.32, "optB88-vdW": 0.43, "RPBE": 0.79, "range": "0.51 eV, 112% of their mean size (0.15 eV without RPBE)"}, "clean": {"rev-vdW-DF2": 0.24, "r²SCAN+rVV10": 0.24, "optB88-vdW": 0.24, "RPBE": 0.22}}, "top_above_the_free_molecule_eV": {"covered": {"rev-vdW-DF2": -4.89, "r²SCAN+rVV10": -5.47, "optB88-vdW": -4.62, "RPBE": -2.66, "range": "2.81 eV, 64% of their mean size (0.85 eV without RPBE)", "signs": "agree"}, "clean": {"rev-vdW-DF2": -1.01, "r²SCAN+rVV10": -1.02, "optB88-vdW": -0.85, "RPBE": 1.1}}, "rise_of_the_top_from_the_clean_face_eV": {"rev-vdW-DF2": -3.88, "r²SCAN+rVV10": -4.44, "optB88-vdW": -3.77, "RPBE": -3.76, "range": "0.68 eV, 17% of their mean size (0.67 eV without RPBE)", "signs": "agree"}, "rates": {"about": "By transition-state theory, at kT/h over the highest in free energy of the top and the two sides, with no tunnelling, diffusion or count of equivalent paths. Where two fragments meet, a constant is per site, and is to be multiplied by both coverages. The adsorbate's atoms vibrate harmonically on a rigid slab, with imaginary modes and those under 50 cm⁻¹ raised to that, which understates the entropy of what is loosely bound. They leave out the layer's own vibrations and the entropy of its arrangements. The products apart have no energy here, so no rise to them is counted.", "°C": [200, 300, 400], "forward": {"rev-vdW-DF2_zero_point_change_to_the_top_eV": -0.09, "rev-vdW-DF2_prefactor_over_the_top_at_300_°C_per_s": "2.8e+12", "log10_rate_constant_per_s": {"rev-vdW-DF2": [10.4, 10.7, 11.0], "r²SCAN+rVV10": [9.9, 10.4, 10.7], "optB88-vdW": [8.7, 9.4, 9.9], "RPBE": [4.9, 6.3, 7.2], "range": [5.5, 4.4, 3.8], "range_without_RPBE": [1.7, 1.3, 1.1]}}, "from_the_gas": {"about": "Of an ideal gas that is trapped at every collision, and then either leaves or takes this step, on 15 sites a nm².", "collisions_per_site_and_s_at_10_Pa": [4700.0, 4300.0, 3900.0], "log10_chance_per_collision": {"rev-vdW-DF2": [0.0, 0.0, 0.0], "r²SCAN+rVV10": [0.0, 0.0, 0.0], "optB88-vdW": [0.0, 0.0, 0.0], "RPBE": [0.0, 0.0, 0.0], "range": [0.0, 0.0, 0.0], "range_without_RPBE": [0.0, 0.0, 0.0]}}}, "in_rev-vdW-DF2": {"apart": {"Ta(CH3)3Cl2*": "Ta to 5 Ta; C to 2 Ta (×2); H to 1 Ta (×2); Cl to 1 Ta; Cl to 2 Ta", "Cl*": "Cl to 2 Ta"}, "along_the_path": {"before": {"eV_against_the_top_on_the_structures_mesh": -0.01, "parting_Ta1–Cl15_Å": 2.71, "bonded": "Ta to 6 Ta; C to 3 Ta; H to 1 Ta (×3); H to 2 Ta; C to 2 Ta; Cl to 2 Ta (×2)"}, "top": {"eV_against_the_top_on_the_structures_mesh": 0.0, "parting_Ta1–Cl15_Å": 2.87, "bonded": "Ta to 6 Ta; C to 3 Ta; H to 1 Ta (×3); H to 2 Ta; C to 2 Ta; Cl to 2 Ta (×2)"}, "after": {"eV_against_the_top_on_the_structures_mesh": -0.65, "parting_Ta1–Cl15_Å": 4.18, "bonded": "Ta to 6 Ta; C to 3 Ta; H to 1 Ta (×3); H to 2 Ta; C to 2 Ta; Cl to 2 Ta; Cl to 3 Ta"}}, "at_the_top": {"bonds_to_the_slab_Å": {"Ta1–Ta(l)": [2.94, 2.96, 2.96, 3.02, 3.02, 3.02], "C2–Ta(l)": [2.38, 2.46, 2.62], "H3–Ta(l)": [2.11], "H4–Ta(l)": [2.13, 2.14], "C10–Ta(l)": [2.42, 2.43], "H11–Ta(l)": [2.18], "H12–Ta(l)": [2.11], "Cl14–Ta(l)": [2.49, 2.6], "Cl15–Ta(l)": [2.5, 2.69]}, "own_bonds_Å": {"Ta1–C2": 2.3, "C2–H3": 1.19, "C2–H4": 1.2, "Ta1–C6": 2.26, "Ta1–C10": 2.3, "C10–H11": 1.14, "C10–H12": 1.16, "Ta1–Cl14": 3.0, "Ta1–Cl15": 2.87}, "bader_charge_e": -2.12, "bader_charges_e": {"Ta1": 1.22, "C2": -0.76, "C6": -0.44, "C10": -0.66, "Cl14": -0.68, "Cl15": -0.67}, "work_function_eV": {"the_layer_alone": 4.36, "with_it": 4.21}, "wavenumbers_cm-1": "65i 68 86 99 120 130 148 155 170 225 248 269 272 293 331 356 378 391 401 422 463 474 569 574 633 751 769 1169 1197 1204 1252 1315 1349 1372 1386 1397 1879 2011 2274 2475 2893 2913 2946 2961 2967", "structure_Å": "Ta1 0.00 0.00 2.97; C2 0.70 2.18 2.77; H3 1.82 2.54 2.92; H4 0.14 3.14 2.30; H5 0.33 2.34 3.81; C6 -0.81 0.32 5.05; H7 -1.05 1.38 5.28; H8 -1.76 -0.23 5.11; H9 -0.18 -0.05 5.87; C10 2.08 -0.32 3.89; H11 2.64 -1.28 4.18; H12 2.95 0.43 3.86; H13 1.55 -0.06 4.83; Cl14 -2.78 1.12 2.87; Cl15 -0.08 -2.65 4.08; Ta(l) 2.56 0.88 1.84; Ta(l) -0.81 -2.55 1.70; Ta(l) -0.28 1.87 0.62; Ta(l) -2.04 -0.18 0.74; Ta(l) 1.91 -2.17 2.33; Ta(l) 0.88 -0.63 0.15; Ta(l) 1.68 3.84 1.00; Ta(l) -3.78 2.79 1.31"}}, "doubts": ["Some of these results are doubtful; see the notes after them."], "notes_on_the_results": {"doubts": ["Ta(CH3)3Cl2* moves distant atoms of the slab or the layer by up to 0.42 Å, so its energy may include a change of the face itself.", "On PET-MAD 39 of 112 starts of Ta(CH3)3Cl2* broke up, so it may split as it lands. Its state is only the lowest that stayed whole.", "Cl* moves distant atoms of the slab or the layer by up to 0.94 Å, so its energy may include a change of the face itself.", "In rev-vdW-DF2 1 of 5 starts of Cl* didn't stay as they were. The lowest of those moved an atom of the surface by 1.9 Å, 0.27 eV below the given state, which may be short-lived.", "The top moves distant atoms of the slab or the layer by up to 0.7 Å, so its energy may include a change of the face itself."]}, "run_times": ["a search for a fragment's layers with the learned potential PET-MAD (117 atoms): 2,686 s on 16 vCPUs (AMD EPYC).", "anneals by molecular dynamics, and relaxations with a learned potential, and not DFT (114 atoms): 105 s on one shared H100.", "relaxations with a learned potential, and not DFT (114 atoms): 2 s on one shared H100.", "rev-vdW-DF2 relaxation of a slab in our DFT code, 5 runs (114 atoms): 230 to 373 s each on 16 vCPUs (AMD EPYC, Intel Xeon).", "rev-vdW-DF2 single point on a slab in our DFT code, with a search for lower electronic states, 2 runs (114 atoms): 65 to 702 s each on 16 vCPUs (AMD EPYC).", "a search for a fragment's poses with the learned potential PET-MAD (129 atoms): 2,103 s on 16 vCPUs (AMD EPYC).", "a search for a step's saddles with the learned potential PET-MAD, 2 runs (129 atoms): 2,001 to 2,779 s each on 16 vCPUs (Intel Xeon).", "rev-vdW-DF2 search for a saddle and its ends in our DFT code, with the learned potential PET-MAD choosing the steps, 3 runs (129 atoms): 2,279 to 6,743 s each on 16 vCPUs (AMD EPYC, Intel Xeon).", "a run of our DFT code that needed more memory, 2 runs (114 to 129 atoms): 266 to 330 s each on 16 vCPUs (AMD EPYC).", "rev-vdW-DF2 single point on a slab in our DFT code, with a search for lower electronic states, 2 runs (114 to 129 atoms): 350 to 448 s each on 32 vCPUs (AMD EPYC).", "r²SCAN+rVV10 single point on a slab in our DFT code, with a search for lower electronic states, 2 runs (114 to 129 atoms): 786 to 1,499 s each on 16 vCPUs (Intel Xeon).", "optB88-vdW single point on a slab in our DFT code, with a search for lower electronic states, 2 runs (114 to 129 atoms): 466 to 655 s each on 16 vCPUs (Intel Xeon).", "RPBE single point on a slab in our DFT code, with a search for lower electronic states, 2 runs (114 to 129 atoms): 187 to 189 s each on 16 vCPUs (AMD EPYC).", "rev-vdW-DF2 force constants of an adsorbate by finite differences in our DFT code, 3 runs (129 atoms): 1,171 to 2,497 s each on 16 vCPUs (AMD EPYC, Intel Xeon)."]}